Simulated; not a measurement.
{"formula": "CsIBr2", "space_group": "R-3m", "property": "band gap", "method": {"name": "HSE06, without phonons or spin–orbit coupling, but for the values that name the coupling", "program": "dft", "known_error": "In our tests on 150 semiconductors to which it gave 1 to 4 eV, HSE06 missed the measured gap by 0.3 eV on average, and was up to about 1 eV too narrow in ionic ones."}, "notes": ["HSE06's band edges were sought on its k-mesh, at points where the ground state's bands lie at or near their edges, and where its own levels pointed to a narrower gap. So a place that symmetry doesn't fix is usually taken from those bands, and is only rough.", "The change that spin–orbit coupling makes to the gap is from HSE06 made self-consistent with it.", "In our tests on 16 gaps under 4 eV, HSE06 with the coupling was 0.2 eV narrower than measured on average, and it can be 1 eV narrower in an ionic crystal.", "Coordinates of k are in the reciprocal axes of the conventional cell."], "caution": "The crystal's structure or ground state is in some doubt; see the notes after the results.", "values": {"band_gap_eV": 3.14, "gap_type": "indirect", "valence_top_at": "Γ", "conduction_bottom_at": "zone-boundary point k = (0, 0, 1.5)", "least_direct_gap_eV": 3.47, "least_direct_gap_at": "near k = (0, 0, 0.95)", "band_gap_with_spin_orbit_eV": 2.88, "least_direct_gap_with_spin_orbit_eV": 3.21}, "structure": {"cell": {"a": 5.944, "c": 23.211}, "sites": [["Cs", "3a", 0, 0, 0], ["I", "3b", 0, 0, 0.5], ["Br", "6c", 0, 0, 0.3828]], "relaxed_in": "r²SCAN+rVV10", "starting_structure": "a calculated one from the Alexandria database"}, "ground_state": {"method": "r²SCAN+rVV10", "program": "dft", "energy_above_hull_meV_per_atom": 122, "band_gap_eV": 2.38, "band_gap_with_spin_orbit_eV": 2.13, "magnetic_order": "none"}, "notes_on_the_results": {"notes": ["The remaining notes are on the crystal's structure and ground state.", "The crystal lies 122 meV per atom above another structure of this formula, one from our own calculations in space group Pnma."]}, "run_times": {"this_property": ["HSE06 single point with band energies, 2 runs (4 atoms): 7 s (25 k-points, bands at 2 k-points) and 12 s (49 k-points, bands at 4 k-points) on 16 vCPUs.", "HSE06+SOC single point with band energies (4 atoms, 25 k-points, bands at 2 k-points): 25 s on 16 vCPUs (Intel Xeon).", "Together these used 12 vCPU-minutes."]}}